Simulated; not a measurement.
{"material": "P-6m2 MoP(10-11) on R-3c InF₃(0001)", "family": "metals on semiconductors and insulators", "design": {"substrate": "InF3", "film": "MoP", "fit": 1}, "method": "One abrupt interface between two stoichiometric slabs in vacuum, at 0 K, with the film strained to the substrate. Indices are on the axes of each space group's standard setting. Each crystal was relaxed beforehand in r²SCAN+rVV10 in VASP. The learned potential PET-MAD ranked its faces and endings, and with D3 chose the arrangement, and but for magnetic metals and some other magnets set the film's thinning and inner displacements and each slab's far face, which DFT holds as they are. r²SCAN+rVV10 in our DFT code (PAW, 480 eV, dipole correction) relaxed up to 6 Å on each side of the interface, and the same atoms of each slab alone, for up to three pairs of endings. The values are those of the pair with the highest work of separation less the cost of its two cuts, which is the potential's less what the bare slabs gain in DFT. Band edges are those of the unstrained bulk crystals in HSE06, plus any spin–orbit shift from r²SCAN in VASP, lined up by the atoms' potentials in each slab's middle, and followed to the interface along any field there.", "check_against_measurements": {"summary": "The barriers were compared with published measurements on 249 pairs, whatever face was measured and with a pair's two barriers related by its measured gap, and were 0.45 eV off for electrons and 0.53 for holes (root mean square), with the largest misses on wide gaps. Their differences between two substrates under one metal beat predicting none, though for electrons only narrowly without the gaps of over 5 eV, but those between two metals on one substrate didn't: they were 0.44 eV off against 0.38, though 70% of those measured at 0.2 eV or more had the right sign. The works were compared with those of 62 pairs, mostly from liquid drops on ceramics or glass and then raised by 28% (the median by which the solid metals' calculated surface energies exceed their liquids' measured surface tensions), and were 0.76 J/m² too high on average, most of all on nitrides, SiC and diamond, and their differences were worse than predicting none (1.04 against 0.54 J/m²). The dipole is unchecked. Where two metals' barriers were calculated to differ by 0.65 eV or more, the measured difference was typically a third of that, so a ranking of metals is the calculation's, and may not hold in real contacts. The 25 electron barriers that were calculated at 0.6 eV or less, with 1.5 eV or more for holes, were 0.5 eV too low on average. About a fifth of the library was added after this comparison: most of its magnets, ordered alloys and semimetals, every crystal of over 24 atoms, and those with Pr, Nd or a noble gas. Eleven electron barriers with those metals, seven of them Cr's, were then 0.77 eV off, or 0.43 without Cr on BN, which was 2.2 eV too low. Three more were stopped unfinished.", "properties": {"electron barrier": {"bar": "missed, with an error in a change of substrate of 0.63 eV, against a bar of 0.40 and 1.31 for predicting no change", "least_change_taken_as_resolved": "0.65 eV"}, "hole barrier": {"bar": "missed, with an error in a change of substrate of 0.80 eV, against a bar of 0.40 and 1.71 for predicting no change", "least_change_taken_as_resolved": "0.8 eV"}}, "failed": {"a barrier's change between two metals on one substrate": "an error of 0.44 eV, against a bar of 0.40 and 0.38 for predicting no change", "work of separation": "an error in a change of 1.04 J/m², against a bar of 0.45 and 0.54 for predicting no change"}}, "known_limit": "Against measurements of liquid metals on crystals with a gap, this method's works of separation did worse than predicting no change. They are those of ideal, clean faces, and can be many times the measured ones, above all on diamond, SiC and nitrides. Our DFT code often warns that a k-mesh, which is shifted off Γ, lacks the crystal's symmetry. For 107 bulk crystals with that warning, the HSE06 gaps were within 0.1 eV of VASP's. Its effect on the slabs is untested.", "warnings": ["Nothing tests how far the two crystals would react in time, or whether this interface could be grown. Other faces, endings or oxygen contents can give very different values."], "caution": "Some of these results are doubtful; see the notes after them.", "substrate": {"formula": "InF3", "space_group": "R-3c", "lattice_lengths_A": [5.083, 5.083, 14.821], "face": "(0001)", "cells_in_the_ending": 2, "outer_planes_before_relaxing": "In, F₆ at 1.2 Å, In₂ at 2.5 Å", "on_the_relaxed_bare_face": "each element's outermost atom lies at a depth of 0.0 Å for F and 0.8 Å for In", "hse06_gap_eV": 6.44, "r2scan_rvv10_gap_without_spin_orbit_coupling_eV": 5.04, "spin_orbit_coupling_included": true, "bare_ionisation_energy_eV": 11.15, "bare_electron_affinity_eV": 4.72}, "film": {"formula": "MoP", "space_group": "P-6m2", "lattice_lengths_A": [3.229, 3.229, 3.18], "face": "(10-11)", "cells_in_the_ending": 1, "outer_planes_before_relaxing": "Mo, P at 0.4 Å, Mo at 2.1 Å, P at 2.5 Å", "on_the_relaxed_bare_face": "each element's outermost atom lies at a depth of 0.0 Å for Mo and 0.1 Å for P", "note": "The lattice lengths are the unstrained crystal's, and the bare levels the strained film's.", "bare_work_function_eV": 4.22}, "fit": "6 cells of MoP(10-11) on 4 of InF₃(0001), with [10-1-2] along [1-100], in 89.5 Å² and 200 atoms; the film is strained by +4.9% and +3.9% in the plane and −2.0% along its normal", "values": {"electron_barrier_eV": 0.5, "hole_barrier_eV": 5.94, "work_of_separation_J_per_m2": 1.13, "shortest_distance_across_A": 2.19, "interface_dipole_eV": -0.99}, "standard_errors": {}, "definitions": {"electron_barrier_eV": "The substrate's conduction edge less the Fermi level.", "hole_barrier_eV": "The Fermi level less the substrate's valence edge.", "work_of_separation_J_per_m2": "The energy to part the interface into two relaxed slabs, with the film still strained.", "shortest_distance_across_A": "The shortest distance between an atom of the substrate and one of the film.", "interface_dipole_eV": "How far joining raises the film's levels against the substrate's, from where a common vacuum level puts them."}, "search": ["the learned potential PET-MAD, with D3's dispersion, relaxed 32 placings, and has a work of separation of 1.24 J/m² for this one", "InF₃(0001) is made neutral by a partly filled outer plane, and ends, before relaxing and in 2 cells of its face, in In, F₆ at 1.2 Å, In₂ at 2.5 Å", "MoP ends, before relaxing and in one cell of its face, in Mo, P at 0.4 Å, Mo at 2.1 Å, P at 2.5 Å"], "other_endings": [], "bonding": "shortest distance across 2.19 Å (Mo–F, the film's atom first); contacts within 1.17 times their covalent radii and 0.7 Å of both atoms' shortest: Mo–F 8.9 per nm² at 2.19–2.35 Å, Mo–In 4.5 per nm² at 2.73–2.86 Å, P–In 2.2 per nm² at 2.75–2.90 Å", "structure": {"cell_A": [[-7.624, -4.402, 0.0], [5.083, -8.804, 0.0], [0.0, 0.0, 44.8]], "symbols": "In F F F F F F In In F F F F F F In In F F F F F F In In F F F F F F In In F F F F F F In In F F F F F F In In F F F F F F In In F F F F F F In In F F F F F F In In F F F F F F In In F F F F F F In In F F F F F F In In F F F F F F In In F F F F F F In In F F F F F F In In F F F F F F In P Mo P Mo P Mo P Mo P Mo P Mo P Mo P Mo P Mo P Mo P Mo P Mo P Mo P Mo P Mo P Mo P Mo P Mo P Mo P Mo P Mo P Mo P Mo P Mo P Mo P Mo P Mo P Mo P Mo P Mo P Mo P Mo P Mo P Mo P Mo P Mo", "substrate_atoms": 128, "positions_from_the_learned_potential_A": [[0.18, -11.48, 8.24], [-2.79, -2.62, 7.47], [0.46, -3.31, 7.34], [-1.81, -5.17, 7.65], [-4.33, -6.94, 7.49], [-5.03, -4.46, 7.23], [-0.25, -0.82, 7.34], [2.84, -9.58, 8.18], [-6.12, -6.06, 8.09], [-0.73, -4.43, 9.88], [-3.57, -3.01, 9.85], [-0.91, -1.38, 9.73], [-6.06, -4.49, 9.59], [1.66, -2.93, 9.75], [-3.33, -5.94, 9.77], [-2.52, -4.42, 10.96], [5.07, -8.78, 11.0], [0.87, -4.37, 12.21], [0.81, -1.47, 12.21], [-1.67, -2.97, 12.21], [-4.21, -4.37, 12.21], [-1.74, -5.87, 12.21], [-4.21, -7.37, 12.21], [0.0, -2.93, 13.44], [-5.08, -2.93, 13.44], [-0.87, -1.5, 14.68], [-0.81, -4.4, 14.68], [-5.95, -7.3, 14.68], [-3.41, -5.9, 14.68], [-5.89, -4.4, 14.68], [-3.41, -2.9, 14.68], [-2.54, -1.47, 15.91], [-5.08, -5.87, 15.91], [-6.76, -5.83, 17.15], [-4.28, -7.34, 17.15], [0.87, -4.44, 17.15], [-1.67, -5.83, 17.15], [-1.74, -2.93, 17.15], [-4.21, -4.44, 17.15], [-7.62, -4.4, 18.38], [-2.54, -4.4, 18.38], [1.67, -2.97, 19.62], [-0.81, -1.47, 19.62], [-5.95, -4.37, 19.62], [-3.41, -2.97, 19.62], [-3.35, -5.87, 19.62], [-0.87, -4.37, 19.62], [0.05, -3.0, 20.82], [-0.05, -11.71, 20.81], [-4.21, -7.31, 22.21], [-4.46, -4.45, 22.03], [0.77, -1.73, 22.39], [-1.63, -3.1, 22.08], [0.75, -4.45, 22.25], [-1.67, -5.99, 22.14], [-5.06, -5.87, 23.39], [-2.36, -1.37, 22.82], [-5.83, -4.64, 24.89], [-5.07, -6.87, 25.49], [-3.22, -5.37, 24.21], [-0.65, -4.65, 24.76], [-3.82, -2.55, 23.94], [-1.51, -1.63, 24.71], [-2.7, -3.68, 25.3], [-2.36, -7.07, 8.24], [-0.25, -7.02, 7.47], [3.0, -7.72, 7.34], [0.73, -9.57, 7.65], [-1.79, -11.35, 7.49], [-2.49, -8.86, 7.23], [2.29, -5.23, 7.34], [0.3, -5.18, 8.18], [-3.58, -10.46, 8.09], [1.81, -8.83, 9.88], [-1.03, -7.41, 9.85], [1.64, -5.78, 9.73], [-3.52, -8.89, 9.59], [4.2, -7.34, 9.75], [-0.79, -10.34, 9.77], [0.02, -8.82, 10.96], [2.53, -4.38, 11.0], [3.41, -8.77, 12.21], [3.35, -5.87, 12.21], [0.87, -7.37, 12.21], [-1.67, -8.77, 12.21], [0.81, -10.27, 12.21], [-1.67, -11.77, 12.21], [2.54, -7.34, 13.44], [-2.54, -7.34, 13.44], [1.67, -5.9, 14.68], [1.74, -8.8, 14.68], [-3.41, -11.7, 14.68], [-0.87, -10.31, 14.68], [-3.35, -8.8, 14.68], [-0.87, -7.3, 14.68], [0.0, -5.87, 15.91], [-2.54, -10.27, 15.91], [-4.21, -10.23, 17.15], [-1.74, -11.74, 17.15], [3.41, -8.84, 17.15], [0.87, -10.23, 17.15], [0.81, -7.34, 17.15], [-1.67, -8.84, 17.15], [-5.08, -8.8, 18.38], [0.0, -8.8, 18.38], [4.21, -7.37, 19.62], [1.74, -5.87, 19.62], [-3.41, -8.77, 19.62], [-0.87, -7.37, 19.62], [-0.81, -10.27, 19.62], [1.67, -8.77, 19.62], [2.55, -7.32, 20.79], [-2.55, -7.33, 20.82], [-1.56, -11.54, 22.32], [-1.97, -8.89, 22.08], [3.22, -6.06, 22.36], [0.78, -7.25, 21.85], [3.73, -8.75, 21.8], [0.97, -10.15, 21.75], [-2.69, -10.2, 23.47], [0.03, -6.09, 23.35], [-3.47, -8.78, 24.88], [-3.2, -11.46, 25.05], [-1.09, -10.41, 24.94], [1.91, -8.53, 23.72], [-0.75, -7.89, 24.14], [1.24, -6.48, 25.04], [0.62, -9.17, 25.22], [-4.51, -4.59, 37.57], [-2.28, -3.3, 37.08], [-3.66, -2.15, 35.5], [-4.47, -4.57, 35.13], [-5.85, -3.41, 33.45], [-3.66, -2.14, 33.08], [-3.36, -3.92, 31.39], [-5.82, -3.38, 31.02], [-2.54, -1.49, 29.34], [-3.32, -3.91, 28.97], [-4.76, -2.81, 27.25], [-2.14, -11.03, 26.91], [0.14, -3.86, 37.57], [-5.25, -6.97, 37.08], [-6.63, -5.81, 35.5], [0.19, -3.84, 35.13], [-1.19, -2.67, 33.45], [-6.63, -5.81, 33.08], [1.32, -3.17, 31.39], [-1.16, -2.64, 31.04], [-5.49, -5.15, 29.33], [1.39, -3.12, 28.97], [-0.03, -2.04, 27.23], [-2.56, -1.5, 27.02], [-2.82, -7.53, 37.57], [-0.59, -6.24, 37.08], [-1.97, -5.08, 35.5], [-2.78, -7.5, 35.13], [-4.16, -6.34, 33.45], [-1.97, -5.08, 33.08], [-1.66, -6.86, 31.39], [-4.12, -6.32, 31.04], [-0.82, -4.41, 29.4], [-1.61, -6.83, 28.97], [-2.96, -5.71, 27.23], [-5.49, -5.24, 26.94], [1.84, -6.79, 37.57], [-3.56, -9.91, 37.08], [-4.94, -8.75, 35.5], [1.88, -6.77, 35.13], [0.5, -5.61, 33.45], [-4.93, -8.75, 33.08], [3.02, -6.11, 31.38], [0.54, -5.58, 31.05], [-3.79, -8.08, 29.3], [3.07, -6.06, 28.96], [1.69, -4.87, 27.27], [-0.77, -4.48, 27.09], [-1.13, -10.46, 37.57], [1.1, -9.17, 37.08], [-0.28, -8.01, 35.5], [-1.08, -10.44, 35.13], [-2.46, -9.28, 33.45], [-0.28, -8.01, 33.08], [0.03, -9.79, 31.38], [-2.42, -9.25, 31.02], [0.88, -7.34, 29.4], [0.06, -9.76, 28.95], [-1.37, -8.57, 27.25], [-3.81, -8.06, 26.87], [-1.55, -0.92, 37.57], [-6.94, -4.04, 37.08], [-3.24, -11.68, 35.5], [-1.51, -0.9, 35.13], [2.2, -8.54, 33.45], [-3.24, -11.68, 33.08], [-0.37, -0.24, 31.37], [2.24, -8.53, 31.03], [-2.11, -11.02, 29.29], [-0.32, -0.23, 28.95], [3.31, -7.89, 27.33], [0.79, -7.21, 27.09]], "relaxed_positions_A": [[0.18, -11.48, 8.24], [-2.79, -2.62, 7.47], [0.46, -3.31, 7.34], [-1.81, -5.17, 7.65], [-4.33, -6.94, 7.49], [-5.03, -4.46, 7.23], [-0.25, -0.82, 7.34], [2.84, -9.58, 8.18], [-6.12, -6.06, 8.09], [-0.73, -4.43, 9.88], [-3.57, -3.01, 9.85], [-0.91, -1.38, 9.73], [-6.06, -4.49, 9.59], [1.66, -2.93, 9.75], [-3.33, -5.94, 9.77], [-2.52, -4.42, 10.96], [5.07, -8.78, 11.0], [0.87, -4.37, 12.21], [0.81, -1.47, 12.21], [-1.67, -2.97, 12.21], [-4.21, -4.37, 12.21], [-1.74, -5.87, 12.21], [-4.21, -7.37, 12.21], [0.0, -2.93, 13.44], [-5.08, -2.93, 13.44], [-0.87, -1.5, 14.68], [-0.81, -4.4, 14.68], [-5.95, -7.3, 14.68], [-3.41, -5.9, 14.68], [-5.89, -4.4, 14.68], [-3.41, -2.9, 14.68], [-2.54, -1.47, 15.91], [-5.08, -5.87, 15.91], [-6.76, -5.83, 17.15], [-4.28, -7.34, 17.15], [0.87, -4.44, 17.15], [-1.67, -5.83, 17.15], [-1.74, -2.93, 17.15], [-4.21, -4.44, 17.15], [-7.62, -4.4, 18.38], [-2.54, -4.4, 18.38], [1.67, -2.97, 19.62], [-0.81, -1.47, 19.62], [-5.95, -4.37, 19.62], [-3.41, -2.97, 19.62], [-3.35, -5.87, 19.62], [-0.87, -4.37, 19.62], [0.05, -3.01, 20.86], [-0.05, -11.71, 20.87], [-4.24, -7.3, 22.17], [-4.55, -4.52, 22.0], [0.75, -1.75, 22.41], [-1.67, -3.1, 22.01], [0.75, -4.48, 22.22], [-1.64, -5.97, 22.1], [-5.08, -5.91, 23.47], [-2.33, -1.38, 22.88], [-5.83, -4.57, 24.87], [-5.11, -6.87, 25.46], [-3.2, -5.35, 24.12], [-0.67, -4.64, 24.75], [-3.86, -2.5, 23.92], [-1.46, -1.64, 24.72], [-2.81, -3.71, 25.35], [-2.36, -7.07, 8.24], [-0.25, -7.02, 7.47], [3.0, -7.72, 7.34], [0.73, -9.57, 7.65], [-1.79, -11.35, 7.49], [-2.49, -8.86, 7.23], [2.29, -5.23, 7.34], [0.3, -5.18, 8.18], [-3.58, -10.46, 8.09], [1.81, -8.83, 9.88], [-1.03, -7.41, 9.85], [1.64, -5.78, 9.73], [-3.52, -8.89, 9.59], [4.2, -7.34, 9.75], [-0.79, -10.34, 9.77], [0.02, -8.82, 10.96], [2.53, -4.38, 11.0], [3.41, -8.77, 12.21], [3.35, -5.87, 12.21], [0.87, -7.37, 12.21], [-1.67, -8.77, 12.21], [0.81, -10.27, 12.21], [-1.67, -11.77, 12.21], [2.54, -7.34, 13.44], [-2.54, -7.34, 13.44], [1.67, -5.9, 14.68], [1.74, -8.8, 14.68], [-3.41, -11.7, 14.68], [-0.87, -10.31, 14.68], [-3.35, -8.8, 14.68], [-0.87, -7.3, 14.68], [0.0, -5.87, 15.91], [-2.54, -10.27, 15.91], [-4.21, -10.23, 17.15], [-1.74, -11.74, 17.15], [3.41, -8.84, 17.15], [0.87, -10.23, 17.15], [0.81, -7.34, 17.15], [-1.67, -8.84, 17.15], [-5.08, -8.8, 18.38], [0.0, -8.8, 18.38], [4.21, -7.37, 19.62], [1.74, -5.87, 19.62], [-3.41, -8.77, 19.62], [-0.87, -7.37, 19.62], [-0.81, -10.27, 19.62], [1.67, -8.77, 19.62], [2.55, -7.33, 20.84], [-2.56, -7.33, 20.86], [-1.56, -11.51, 22.34], [-1.99, -8.92, 22.03], [3.26, -6.06, 22.35], [0.76, -7.21, 21.82], [3.73, -8.79, 21.76], [1.03, -10.16, 21.7], [-2.68, -10.17, 23.52], [-0.0, -6.09, 23.39], [-3.44, -8.71, 24.83], [-3.25, -11.44, 25.06], [-1.11, -10.43, 25.0], [1.92, -8.51, 23.67], [-0.74, -7.95, 24.07], [1.23, -6.49, 25.03], [0.64, -9.2, 25.21], [-4.52, -4.58, 37.56], [-2.29, -3.29, 37.08], [-3.67, -2.13, 35.49], [-4.48, -4.56, 35.12], [-5.86, -3.4, 33.44], [-3.67, -2.13, 33.07], [-3.35, -3.9, 31.38], [-5.81, -3.37, 31.02], [-2.49, -1.45, 29.36], [-3.29, -3.89, 28.97], [-4.75, -2.79, 27.3], [-2.13, -11.01, 26.91], [0.14, -3.85, 37.56], [-5.26, -6.96, 37.08], [-6.64, -5.8, 35.49], [0.18, -3.82, 35.12], [-1.2, -2.66, 33.44], [-6.64, -5.8, 33.07], [1.33, -3.15, 31.39], [-1.15, -2.62, 31.04], [-5.46, -5.13, 29.34], [1.4, -3.11, 28.98], [-0.03, -2.03, 27.25], [-2.53, -1.5, 27.03], [-2.83, -7.51, 37.56], [-0.6, -6.23, 37.08], [-1.98, -5.07, 35.49], [-2.78, -7.49, 35.12], [-4.16, -6.33, 33.44], [-1.98, -5.07, 33.07], [-1.65, -6.84, 31.38], [-4.1, -6.3, 31.03], [-0.8, -4.38, 29.4], [-1.6, -6.79, 28.96], [-3.02, -5.71, 27.23], [-5.5, -5.19, 26.95], [1.83, -6.78, 37.56], [-3.56, -9.89, 37.08], [-4.94, -8.74, 35.49], [1.87, -6.76, 35.12], [0.5, -5.6, 33.44], [-4.94, -8.73, 33.07], [3.03, -6.09, 31.38], [0.55, -5.56, 31.04], [-3.77, -8.05, 29.31], [3.08, -6.04, 28.97], [1.67, -4.87, 27.25], [-0.76, -4.44, 27.09], [-1.13, -10.45, 37.56], [1.1, -9.16, 37.08], [-0.28, -8.0, 35.49], [-1.09, -10.43, 35.12], [-2.47, -9.26, 33.44], [-0.28, -8.0, 33.07], [0.04, -9.77, 31.36], [-2.41, -9.22, 31.02], [0.93, -7.31, 29.4], [0.1, -9.73, 28.94], [-1.36, -8.54, 27.26], [-3.8, -8.07, 26.9], [-1.56, -0.91, 37.56], [-6.95, -4.02, 37.08], [-3.25, -11.67, 35.49], [-1.51, -0.89, 35.12], [2.19, -8.53, 33.44], [-3.25, -11.67, 33.07], [-0.36, -0.22, 31.37], [2.25, -8.51, 31.04], [-2.06, -10.97, 29.3], [-0.32, -0.22, 28.95], [3.27, -7.89, 27.36], [0.83, -7.24, 27.1]], "largest_force_eV_per_A": 0.054}, "notes_on_the_results": {"warnings": ["InF₃'s bare levels, and so the dipole, are those of its partly filled plane, and may be far from a real surface's. So may the line-up, where the crystals hardly bond.", "The joined cell has rearranged, moving an atom of F in InF₃ by 1.3 Å, and another search could end elsewhere.", "Alone, the slab of InF₃ has rearranged, moving an atom of In by 2.2 Å. Its bare levels are that slab's, and the work is measured against it.", "The calculated cell of InF₃ differs in shape from its measured one by over 5%, so the fit and the strains may not be the real crystal's."]}, "run_times": ["structure search with the learned potential PET-MAD and D3 (200 atoms): 863 s on 16 vCPUs (AMD EPYC).", "r²SCAN+rVV10 potentials and edges of a bulk crystal in our DFT code (8 atoms): 10 s on 16 vCPUs (AMD EPYC).", "HSE06 band edges of a bulk crystal in our DFT code (8 atoms): 8 s on 16 vCPUs (Intel Xeon).", "r²SCAN+rVV10 relaxation of a slab in our DFT code, 3 runs (72 to 200 atoms): 83 to 726 s each on 16 vCPUs (AMD EPYC, Intel Xeon).", "r²SCAN+rVV10 single point of a slab in our DFT code (200 atoms): 279 s on 60 vCPUs (Intel Xeon).", "r²SCAN+rVV10 single point of a slab in our DFT code, 2 runs (72 to 128 atoms): 47 to 232 s each on 16 vCPUs (AMD EPYC, Intel Xeon)."]}